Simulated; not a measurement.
{"formula": "ZrO2", "crystal": "monoclinic ZrO2", "space_group": "P2_1/c", "property": "how much a point defect lowers the lattice thermal conductivity", "of": {"defect": "C on O's site", "site": "4e (0.4302, 0.1654, 0.6567)", "charge": 6, "unpaired_electrons": 0, "guest's_distance_from_that_site_in_r²SCAN_Å": 1.99, "masses_amu": {"C": 12.0, "O": 16.0}, "1e20_per_cm3_as_percent_of_the_atoms": 0.12}, "method": {"programs": "VASP 6.6.1, with our own scripts for the relaxations and force constants", "steps": ["The defect's spin and starting structure were taken from a separate search of ours in VASP, among several structures. By that search's energies in r²SCAN, set against HSE06's band edges, this is its stable charge for Fermi levels from 0 to 2.25 eV above the valence-band top, in a gap of 5.21 eV.", "The aim was to relax it in r²SCAN in supercells of 72 and 144 sites, and in HSE06 and PBEsol in 72, in a uniform background charge, and to take its force constants from moving the nearby atoms by ±0.02 Å, for its scattering of phonons. The runs have a cutoff of 420 eV and one k-point, away from Γ."], "sites_in_the_supercells": {"small": 72, "large": 144}}, "no_result": "Set in the endless crystal, the defect's force constants in r²SCAN leave one distortion unstable, though the supercell showed no clear instability. So it lies too near an instability for harmonic scattering rates. Set in the endless crystal, the defect's force constants in HSE06 leave one distortion unstable, though the supercell showed no clear instability. So it lies too near an instability for harmonic scattering rates. Set in the endless crystal, the defect's force constants in PBEsol leave one distortion unstable, though the supercell showed no clear instability. So it lies too near an instability for harmonic scattering rates.", "structure": {"host": {"cell_in_Å": {"r²SCAN": {"a": 5.153, "b": 5.229, "c": 5.327, "β": 99.356}, "HSE06": {"a": 5.146, "b": 5.204, "c": 5.318, "β": 99.431}, "PBEsol": {"a": 5.128, "b": 5.215, "c": 5.293, "β": 99.557}}, "sites_in_r²SCAN": [["Zr", "4e", 0.2237, 0.0419, 0.2903], ["O", "4e", 0.0506, 0.7425, 0.5215], ["O", "4e", 0.4302, 0.1654, 0.6567]], "starting_structure": "a measured one from the Crystallography Open Database"}, "the_guest's_place_in_r²SCAN_as_fractions_of_the_cell": [0.481, 0.458, 0.432], "nearby_atoms_in_r²SCAN_in_Å_from_the_guest_with_x_along_a_and_y_in_the_plane_of_a_and_b": [["C", 0.0, 0.0, 0.0], ["O", -0.2, -0.7, 1.05], ["O", 0.35, 1.24, 0.05], ["O", -0.06, -0.57, -1.15], ["Zr", 2.11, 0.45, -1.32], ["O", 2.41, -1.02, 0.21], ["O", -2.35, 1.46, 0.51], ["Zr", -2.04, 0.01, 2.02], ["Zr", -1.35, -2.41, -0.79], ["O", -2.71, -1.13, 0.3], ["O", 0.48, -3.13, -0.38], ["O", -1.84, 1.55, -2.11], ["O", 0.94, 1.19, -2.84], ["O", 2.86, 1.57, 0.37], ["Zr", 1.42, -2.65, 1.48], ["O", -2.23, -1.14, -2.36], ["Zr", -1.35, 3.07, -0.75], ["Zr", 1.44, 2.82, 1.43], ["Zr", -0.81, 0.08, -3.42]]}, "notes": ["VASP prints its BRMIX warning once in a charged cell's first, rough run, since that starts from neutral atoms' density. That one is harmless."], "run_times": ["r²SCAN relaxation in VASP, 2 runs (72 atoms): 809 to 1,493 s each on 16 vCPUs (Intel Xeon).", "r²SCAN force constants in VASP, 6 runs (72 atoms): 1,511 to 3,850 s each on 16 vCPUs (AMD EPYC, Intel Xeon).", "the change in the force constants, and the supercell's stability, 4 runs: 1 to 2 s each on 4 vCPUs (AMD EPYC, Intel Xeon).", "r²SCAN relaxation in VASP, 3 runs (144 atoms): 373 to 1,797 s each on 32 vCPUs (AMD EPYC, Intel Xeon).", "r²SCAN force constants in VASP, 27 runs (144 atoms): 768 to 3,435 s each on 32 vCPUs (AMD EPYC, Intel Xeon).", "the T-matrix, and the Boltzmann equation in phono3py, with no result, 3 runs: 23 to 33 s each on 16 vCPUs (AMD EPYC, Intel Xeon).", "HSE06 relaxation in VASP, 2 runs (72 atoms): 471 to 1,567 s each on 32 vCPUs (AMD EPYC).", "HSE06 force constants in VASP, 12 runs (72 atoms): 1,651 to 4,220 s each on 32 vCPUs (AMD EPYC, Intel Xeon).", "PBEsol relaxation in VASP (72 atoms): 248 s on 16 vCPUs (Intel Xeon).", "PBEsol force constants in VASP, 2 runs (72 atoms): 1,982 to 1,984 s each on 16 vCPUs (Intel Xeon)."]}